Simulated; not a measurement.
{"series": "Ions by the loss of NMe2 from Zr(NMe2)X2, in the gas", "what_changes": "the ligand X", "about": "These values are gathered from the members' own records, and the series may have further members that aren't given here. A pair of members is compared in the methods that have both. The methods disagree on it if two put it in opposite orders, each by more than any stated margin, and it's otherwise too close to tell if one is within that margin. Signs are counted likewise. A percentage is null where the mean size is within the margin. Agreement between methods doesn't show that they're right.", "quantities": [{"quantity": "the threshold at 0 K of dissociative attachment, with the electron on what is lost, in eV", "methods_and_checks": ["A threshold is the least energy that an electron has to bring for the parts at rest, with no barrier or resonance calculated, and a negative one means that the step gives out energy. Single points in PySCF, in a triple-zeta basis with diffuse functions (quadruple zeta for CCSD(T)), on ωB97X-D3(BJ) structures, with a shared spin–orbit shift and, unless the value is vertical, zero-point energy. A member may never have been made. Each ion has the lowest form that any start reached. Other isomers weren't searched for, and may lie lower. Thresholds of attachment aren't checked against measurements."], "members": [{"member": "e⁻ + ZrF2(NMe2) → ZrF2 + NMe2⁻ (X = F)", "note": "The singlet of ZrF2 lies too close to its triplet to be sure of its spin.", "ωB97M-V": 3.65, "PBE0-D3(BJ)": 3.64, "r²SCAN-D4": 3.58, "B2GP-PLYP-D3(BJ)": 3.79, "CCSD(T)": 3.75}, {"member": "e⁻ + ZrCl2(NMe2) → ZrCl2 + NMe2⁻ (X = Cl)", "ωB97M-V": 3.63, "PBE0-D3(BJ)": 3.62, "r²SCAN-D4": 3.56, "B2GP-PLYP-D3(BJ)": 3.77, "CCSD(T)": 3.76}, {"member": "e⁻ + Zr(NH2)2(NMe2) → Zr(NH2)2 + NMe2⁻ (X = NH2, amido)", "note": "The methods disagree on the spin of Zr(NH2)2: the triplet is lower in PBE0-D3(BJ) and r²SCAN-D4, by up to 0.05 eV. The relaxed Zr(NH2)2 is taken as the singlet in every method. In ωB97M-V, Zr(NH2)2 is a mixture of spins (⟨S²⟩ is 0.58, against 0.00 for a pure singlet), and no energy is corrected for that.", "ωB97M-V": 3.49, "PBE0-D3(BJ)": 3.55, "r²SCAN-D4": 3.49, "B2GP-PLYP-D3(BJ)": 3.69, "CCSD(T)": 3.6}, {"member": "e⁻ + Zr(NMe2)(OH)2 → Zr(OH)2 + NMe2⁻ (X = OH, hydroxo)", "note": "The methods disagree on the spin of Zr(OH)2: the singlet is lower in ωB97M-V, by up to 0.05 eV. The relaxed Zr(OH)2 is taken as the triplet in every method.", "ωB97M-V": 3.58, "PBE0-D3(BJ)": 3.53, "r²SCAN-D4": 3.47, "B2GP-PLYP-D3(BJ)": 3.67, "CCSD(T)": 3.66}], "agreement": {"margin": 0.05, "all methods": {"on_each_member's_sign": {"agree": 4, "disagree": 0}, "on_each_pair's_order": {"agree": 3, "disagree": 0, "too_close_to_tell": 3}}, "PBE0-D3(BJ) against ωB97M-V": {"on_each_member's_sign": {"agree": 4, "disagree": 0}, "on_each_pair's_order": {"agree": 3, "disagree": 0, "too_close_to_tell": 3}, "mean_difference": -0.0025, "mean_absolute_difference_as_percent_of_the_mean_size": 0.9, "mean_absolute_difference_in_changes_between_members_as_percent_of_their_mean_size": 62.3}, "r²SCAN-D4 against ωB97M-V": {"on_each_member's_sign": {"agree": 4, "disagree": 0}, "on_each_pair's_order": {"agree": 3, "disagree": 0, "too_close_to_tell": 3}, "mean_difference": -0.0625, "mean_absolute_difference_as_percent_of_the_mean_size": 1.7, "mean_absolute_difference_in_changes_between_members_as_percent_of_their_mean_size": 62.3}, "B2GP-PLYP-D3(BJ) against ωB97M-V": {"on_each_member's_sign": {"agree": 4, "disagree": 0}, "on_each_pair's_order": {"agree": 3, "disagree": 0, "too_close_to_tell": 3}, "mean_difference": 0.142, "mean_absolute_difference_as_percent_of_the_mean_size": 4.0, "mean_absolute_difference_in_changes_between_members_as_percent_of_their_mean_size": 62.3}, "CCSD(T) against ωB97M-V": {"on_each_member's_sign": {"agree": 4, "disagree": 0}, "on_each_pair's_order": {"agree": 4, "disagree": 0, "too_close_to_tell": 2}, "mean_difference": 0.105, "mean_absolute_difference_as_percent_of_the_mean_size": 2.9, "mean_absolute_difference_in_changes_between_members_as_percent_of_their_mean_size": 30.2}}}, {"quantity": "the threshold at 0 K of dissociative ionisation, in eV", "methods_and_checks": ["A threshold is the least energy that an electron has to bring for the parts at rest, with no barrier or resonance calculated, and a negative one means that the step gives out energy. Single points in PySCF, in a triple-zeta basis with diffuse functions (quadruple zeta for CCSD(T)), on ωB97X-D3(BJ) structures, with a shared spin–orbit shift and, unless the value is vertical, zero-point energy. A member may never have been made. Each ion has the lowest form that any start reached. Other isomers weren't searched for, and may lie lower. The check that follows covers only the members that are marked as within it. On 16 measured thresholds of dissociative ionisation (of halomethanes, three hydrides and three carbonyls), ωB97M-V is off by a mean of 0.25 eV (2.1%), which passes the limit of 3% that was set beforehand, as do its trends."], "members": [{"member": "e⁻ + ZrCl2(NMe2) → ZrCl2⁺ + NMe2 + 2 e⁻ (X = Cl)", "ωB97M-V": 11.29, "PBE0-D3(BJ)": 11.24, "r²SCAN-D4": 11.16, "B2GP-PLYP-D3(BJ)": 11.47, "CCSD(T)": 11.52}, {"member": "e⁻ + Zr(NH2)2(NMe2) → Zr(NH2)2⁺ + NMe2 + 2 e⁻ (X = NH2, amido)", "ωB97M-V": 9.93, "PBE0-D3(BJ)": 9.87, "r²SCAN-D4": 9.81, "B2GP-PLYP-D3(BJ)": 10.06, "CCSD(T)": 10.16}, {"member": "e⁻ + Zr(NMe2)(OH)2 → Zr(OH)2⁺ + NMe2 + 2 e⁻ (X = OH, hydroxo)", "ωB97M-V": 10.09, "PBE0-D3(BJ)": 10.04, "r²SCAN-D4": 9.97, "B2GP-PLYP-D3(BJ)": 10.26, "CCSD(T)": 10.33}], "agreement": {"margin": 0.05, "all methods": {"on_each_member's_sign": {"agree": 3, "disagree": 0}, "on_each_pair's_order": {"agree": 3, "disagree": 0}}, "PBE0-D3(BJ) against ωB97M-V": {"on_each_member's_sign": {"agree": 3, "disagree": 0}, "on_each_pair's_order": {"agree": 3, "disagree": 0}, "mean_difference": -0.0533, "mean_absolute_difference_as_percent_of_the_mean_size": 0.5, "mean_absolute_difference_in_changes_between_members_as_percent_of_their_mean_size": 0.7}, "r²SCAN-D4 against ωB97M-V": {"on_each_member's_sign": {"agree": 3, "disagree": 0}, "on_each_pair's_order": {"agree": 3, "disagree": 0}, "mean_difference": -0.123, "mean_absolute_difference_as_percent_of_the_mean_size": 1.2, "mean_absolute_difference_in_changes_between_members_as_percent_of_their_mean_size": 0.7}, "B2GP-PLYP-D3(BJ) against ωB97M-V": {"on_each_member's_sign": {"agree": 3, "disagree": 0}, "on_each_pair's_order": {"agree": 3, "disagree": 0}, "mean_difference": 0.16, "mean_absolute_difference_as_percent_of_the_mean_size": 1.5, "mean_absolute_difference_in_changes_between_members_as_percent_of_their_mean_size": 3.7}, "CCSD(T) against ωB97M-V": {"on_each_member's_sign": {"agree": 3, "disagree": 0}, "on_each_pair's_order": {"agree": 3, "disagree": 0}, "mean_difference": 0.233, "mean_absolute_difference_as_percent_of_the_mean_size": 2.2, "mean_absolute_difference_in_changes_between_members_as_percent_of_their_mean_size": 0.7}}}, {"quantity": "the threshold at 0 K of dissociative attachment, with the electron on what remains, in eV", "methods_and_checks": ["A threshold is the least energy that an electron has to bring for the parts at rest, with no barrier or resonance calculated, and a negative one means that the step gives out energy. Single points in PySCF, in a triple-zeta basis with diffuse functions (quadruple zeta for CCSD(T)), on ωB97X-D3(BJ) structures, with a shared spin–orbit shift and, unless the value is vertical, zero-point energy. A member may never have been made. Each ion has the lowest form that any start reached. Other isomers weren't searched for, and may lie lower. Thresholds of attachment aren't checked against measurements."], "members": [{"member": "e⁻ + ZrCl2(NMe2) → ZrCl2⁻ + NMe2 (X = Cl)", "ωB97M-V": 2.54, "PBE0-D3(BJ)": 2.75, "r²SCAN-D4": 2.64, "B2GP-PLYP-D3(BJ)": 2.76, "CCSD(T)": 2.68}, {"member": "e⁻ + Zr(NH2)2(NMe2) → Zr(NH2)2⁻ + NMe2 (X = NH2, amido)", "note": "In the reference determinant of B2GP-PLYP-D3(BJ), Zr(NH2)2⁻ is a mixture of spins (⟨S²⟩ is 0.95, against 0.75 for a pure doublet), which makes B2GP-PLYP-D3(BJ) less sure.", "ωB97M-V": 3.46, "PBE0-D3(BJ)": 3.5, "r²SCAN-D4": 3.48, "B2GP-PLYP-D3(BJ)": 3.64, "CCSD(T)": 3.49}, {"member": "e⁻ + Zr(NMe2)(OH)2 → Zr(OH)2⁻ + NMe2 (X = OH, hydroxo)", "ωB97M-V": 3.39, "PBE0-D3(BJ)": 3.48, "r²SCAN-D4": 3.46, "B2GP-PLYP-D3(BJ)": 3.55, "CCSD(T)": 3.44}], "agreement": {"margin": 0.05, "all methods": {"on_each_member's_sign": {"agree": 3, "disagree": 0}, "on_each_pair's_order": {"agree": 2, "disagree": 0, "too_close_to_tell": 1}}, "PBE0-D3(BJ) against ωB97M-V": {"on_each_member's_sign": {"agree": 3, "disagree": 0}, "on_each_pair's_order": {"agree": 2, "disagree": 0, "too_close_to_tell": 1}, "mean_difference": 0.113, "mean_absolute_difference_as_percent_of_the_mean_size": 3.6, "mean_absolute_difference_in_changes_between_members_as_percent_of_their_mean_size": 18.5}, "r²SCAN-D4 against ωB97M-V": {"on_each_member's_sign": {"agree": 3, "disagree": 0}, "on_each_pair's_order": {"agree": 2, "disagree": 0, "too_close_to_tell": 1}, "mean_difference": 0.0633, "mean_absolute_difference_as_percent_of_the_mean_size": 2.0, "mean_absolute_difference_in_changes_between_members_as_percent_of_their_mean_size": 8.7}, "B2GP-PLYP-D3(BJ) against ωB97M-V": {"on_each_member's_sign": {"agree": 3, "disagree": 0}, "on_each_pair's_order": {"agree": 3, "disagree": 0}, "mean_difference": 0.187, "mean_absolute_difference_as_percent_of_the_mean_size": 6.0, "mean_absolute_difference_in_changes_between_members_as_percent_of_their_mean_size": 6.5}, "CCSD(T) against ωB97M-V": {"on_each_member's_sign": {"agree": 3, "disagree": 0}, "on_each_pair's_order": {"agree": 2, "disagree": 0, "too_close_to_tell": 1}, "mean_difference": 0.0733, "mean_absolute_difference_as_percent_of_the_mean_size": 2.3, "mean_absolute_difference_in_changes_between_members_as_percent_of_their_mean_size": 12.0}}}]}